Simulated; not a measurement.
{"formula": "Tl3Sn2TaS6", "space_group": "C2/m", "property": "relaxed structure and formation energy", "method": {"name": "r²SCAN+rVV10", "program": "our DFT code"}, "notes": ["A learned potential took the relaxation's first steps, and DFT finished it. No distortion of lower symmetry was looked for, except any that an order of spins or orbitals brings, so the crystal may be unstable against one.", "The values with spin–orbit coupling rest on a further run, with no atom moved. All the others leave it out. In our tests on six compounds, our DFT code and VASP differed by 0.01 eV per atom on average in the coupling's effect on the formation energy.", "The hull is built from a list of measured and predicted phases of these elements, in the same method. Most of those were relaxed by a learned potential and then loosely by DFT, which in a few left the potential's cell as it was.", "In our tests the cohesive energies of 22 transition metals missed by 0.4 eV per atom on average, and a compound carries its elements' errors in proportion.", "Without spin–orbit coupling, which lowers free atoms of Tl, Pb, Bi and Po, the cohesive energy is too high.", "A label such as Tl1 counts that element's sites, in the structure's order.", "Our list of phases has no other structure of this formula, so none was compared.", "Without spin–orbit coupling, a narrow gap in r²SCAN+rVV10 of a compound of Sb, Te, Hg or Tl can be too wide as well as too narrow.", "With spin–orbit coupling a gap in r²SCAN+rVV10 is usually too narrow, so it needn't be nearer the real one than the gap without."], "caution": "Some of these results are doubtful; see the notes after them.", "structure": {"cell": {"a": 6.945, "b": 11.868, "c": 7.482, "beta": 107.31}, "sites": [["Tl", "2a", 0, 0, 0], ["Tl", "4g", 0, 0.328, 0], ["Sn", "4h", 0, 0.1667, 0.5], ["Ta", "2d", 0, 0.5, 0.5], ["S", "4i", 0.2734, 0, 0.7044], ["S", "8j", 0.2123, 0.3513, 0.6927]], "relaxed_in": "r²SCAN+rVV10", "before_relaxation": {"source": "a calculated one from the Alexandria database", "space_group": "C2/m", "cell": {"a": 7.029, "b": 12.045, "c": 7.584, "beta": 107.46}, "sites": [["Tl", "2a", 0, 0, 0], ["Tl", "4g", 0, 0.3304, 0], ["Sn", "4h", 0, 0.1671, 0.5], ["Ta", "2d", 0, 0.5, 0.5], ["S", "4i", 0.274, 0, 0.7013], ["S", "8j", 0.2112, 0.3525, 0.692]]}}, "values": {"formation_energy_eV_per_atom": -0.692, "energy_above_hull_meV_per_atom": 9, "cohesive_energy_eV_per_atom": 4.09, "band_gap_eV": 0.62, "gap_is_direct": false, "least_direct_gap_eV": 0.65, "density_g_per_cm3": 6.9, "volume_Å3_per_atom": 24.53, "magnetic_order": "none", "formation_energy_with_spin_orbit_eV_per_atom": -0.651, "band_gap_with_spin_orbit_eV": 0.49, "least_direct_gap_with_spin_orbit_eV": 0.56, "dimensions_of_bonding": 3, "is_polar": false, "nearest_neighbours_Å": {"Ta–S": 2.47, "Sn–S": 2.79, "Tl–S": 3.08}, "neighbours": {"Tl1": "6 S (4 at 3.11 and 2 at 3.32 Å) [TlS₆ octahedron, angles 69 to 111°]", "Tl2": "6 S (2 at 3.08, 2 at 3.09 and 2 at 3.33 Å) [TlS₆ octahedron, angles 70 to 104°]", "Sn": "6 S (2 at 2.79, 2 at 2.80 and 2 at 2.85 Å) [SnS₆ octahedron, angles 76 to 98°]", "Ta": "6 S (4 at 2.47 and 2 at 2.50 Å) [TaS₆ octahedron]", "S1": "1 Ta at 2.50 Å, 2 Sn at 2.85 Å and 3 Tl (2 at 3.08 and 1 at 3.32 Å)", "S2": "1 Ta at 2.47 Å, 2 Sn at 2.79 and 2.80 Å and 3 Tl (1 at 3.09, 1 at 3.11 and 1 at 3.33 Å)"}, "shortest_distances_of_other_pairs_Å": {"Tl–Tl": 3.89, "Sn–Ta": 3.96, "Sn–Sn": 3.96}, "lowest_mixture_of_other_formulas": [{"formula": "Tl3TaS4", "space_group": "I-43m", "share_of_atoms": 0.667, "formation_energy_eV_per_atom": -0.79, "structure_is_from": "the Materials Project"}, {"formula": "SnS", "space_group": "Pnma", "share_of_atoms": 0.333, "formation_energy_eV_per_atom": -0.522, "structure_is_from": "the Materials Project"}], "energy_above_that_mixture_meV_per_atom": 9}, "notes_on_the_results": {"notes": ["With a gap as narrow as this crystal's, r²SCAN+rVV10 can put the wrong valley lowest, as it does in Ge.", "Through its 6 S, each Tl shares edges with 6 Tl, 4 Sn and 2 Ta, and corners with 4 Sn and 2 Ta. Through its 6 S, Sn shares edges with 6 Tl, 3 Sn and 3 Ta, and corners with 6 Tl. Through its 6 S, Ta shares edges with 6 Tl and 6 Sn, and corners with 6 Tl.", "The formation energy is relative to hcp Tl, grey Sn, bcc Ta and orthorhombic S₈.", "No moments survive from a start with parallel spins.", "The band gap is indirect, from the zone-boundary point k = (0.5, 0.5, 0) to the zone-boundary point k = (0.5, 0.5, −0.5). The least direct gap lies at the zone-boundary point k = (0.5, 0.5, 0). Here k is in the reciprocal axes of the conventional cell.", "Spin–orbit coupling changes the gap by at most a third, and on average narrows the direct gaps by under a third of the least one, so the bands are taken not to be inverted by it."], "on_the_method": {"known_error": "On compounds with a large volume per atom in our tests, it missed measured formation enthalpies by 0.06 eV per atom and volumes by 1.7% on average. Its competing phases and elements may have used any of our builds. Put on one zero, their energies agreed within 0.13 meV per atom in nine of ten, but about one magnetic run in fifty ended in another state."}}, "run_times": {"relaxation_and_ground_state": ["The learned potential PET-MAD, first guess at the structure, which DFT may not use (12 atoms): 5 s on 4 vCPUs (AMD EPYC).", "Our DFT code, r²SCAN+rVV10 single point, 2 runs (12 atoms): 11 s (32 k-points, spin-polarised) and 13 s (45 k-points) on 4 vCPUs (Intel Xeon).", "Our DFT code, r²SCAN+rVV10 single point (12 atoms, 192 k-points): 6 s on 16 vCPUs (AMD EPYC).", "Our DFT code, r²SCAN+rVV10 relaxation, 2 runs (12 atoms): 11 s (63 k-points, 7 steps) and 13 s (160 k-points, 3 steps) on 16 vCPUs (Intel Xeon).", "Our DFT code, r²SCAN+rVV10 single point with band energies, 2 runs (12 atoms, 84 k-points): 7 s (bands at 49 k-points) and 11 s (bands at 151 k-points) on 16 vCPUs (Intel Xeon).", "Our DFT code, r²SCAN+rVV10+SOC single point with band energies, 2 runs (12 atoms, 45 k-points): 8 s (bands at 9 k-points) and 18 s (with a search for the band edges over many further k-points) on 16 vCPUs.", "Together these used 22 vCPU-minutes."]}}